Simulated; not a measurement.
{"formula": "BiRhS", "space_group": "P2_13", "property": "phonon spectrum", "method": {"name": "harmonic phonons by finite displacements in r²SCAN", "program": "The DFT code for the forces and phonopy 4.13 for the interpolation, with our own scripts for the force constants and sums", "known_error": "In our tests of r²SCAN on insulators without moments, the highest optical frequency at Γ, without any longitudinal shift, was typically 1.3% from the measured one (91 crystals) and the entropy at 298 K 1.2% (62), with nine in ten within about 6 and 4%, but one soft polar mode was 30% too low."}, "notes": ["The force constants are from frozen waves at 4 distinct wavevectors, on a superlattice that is at least 12 Å across.", "The LO–TO splitting is from Born charges and ε∞ found by perturbation theory with r²SCAN.", "The sums over the modes are given whether or not the crystal survives to each temperature, and leave out anharmonicity and thermal expansion.", "An instability between the calculated wavevectors could be missed, as could a weak one to a uniform strain.", "The Debye temperature is that of a Debye spectrum with the same mean frequency, and can lie far from the usual one, which rests on the sound waves.", "The dispersion's lines are in the reciprocal axes of the conventional cell, and run from Γ up to the wave that doubles the primitive cell. A point with * is interpolated, which is least sure for the lowest branches, and can make a real mode imaginary. At ζ = 0 the longitudinal modes have their shift for that direction.", "The vibrations are calculated without spin–orbit coupling, which can shift them with such heavy atoms.", "The remaining notes are on the crystal's structure and ground state.", "Without spin–orbit coupling, the gap in r²SCAN of a compound of Pb, Bi or Po can be far wider than the real one, as it is in PbTe and Bi₂Te₃.", "With spin–orbit coupling a gap in r²SCAN is usually too narrow, so it needn't be nearer the real one than the gap without."], "values": {"has_imaginary_modes": false, "highest_frequency_cm-1": 313, "optical_frequencies_at_gamma_cm-1": [82, 91, 91, 91, 95, 95, 119, 119, 119, 167, 169, 169, 169, 178, 178, 178, 180, 180, 192, 192, 192, 266, 266, 277, 277, 277, 285, 285, 285, 295, 312, 312, 312], "frequencies_at_zone_boundary_cm-1": {"X": [59, 59, 62, 62, 98, 98, 102, 102, 106, 106, 112, 112, 163, 163, 165, 165, 180, 180, 187, 187, 188, 188, 201, 201, 261, 261, 267, 267, 282, 282, 285, 285, 303, 303, 311, 311], "M": [76, 76, 78, 78, 91, 91, 94, 94, 104, 104, 114, 114, 164, 164, 171, 171, 177, 177, 183, 183, 195, 195, 196, 196, 269, 269, 270, 270, 279, 279, 288, 288, 304, 304, 311, 311], "R": [86, 86, 86, 86, 89, 89, 89, 89, 107, 107, 107, 107, 173, 173, 173, 173, 179, 179, 179, 179, 188, 188, 188, 188, 275, 275, 275, 275, 289, 289, 289, 289, 312, 312, 312, 312]}, "dispersion_cm-1": {"(ζ, 0, 0)": {"ζ = 0": [0, 0, 0, 82, 91, 91, 94, 95, 95, 119, 119, 119, 167, 169, 169, 173, 178, 178, 180, 180, 188, 192, 192, 197, 266, 266, 277, 277, 277, 285, 285, 286, 295, 312, 312, 312], "ζ = 1/4*": [32, 33, 61, 80, 82, 94, 94, 101, 103, 111, 114, 118, 164, 165, 169, 172, 178, 178, 181, 186, 187, 192, 195, 200, 262, 266, 269, 274, 277, 284, 285, 286, 298, 308, 311, 312], "ζ = 1/2": [59, 59, 62, 62, 98, 98, 102, 102, 106, 106, 112, 112, 163, 163, 165, 165, 180, 180, 187, 187, 188, 188, 201, 201, 261, 261, 267, 267, 282, 282, 285, 285, 303, 303, 311, 311]}, "(ζ, ζ, 0)": {"ζ = 0": [0, 0, 0, 82, 91, 91, 94, 95, 95, 119, 119, 119, 167, 169, 169, 173, 178, 178, 180, 180, 188, 192, 192, 197, 266, 266, 277, 277, 277, 285, 285, 286, 295, 312, 312, 312], "ζ = 1/4*": [46, 51, 76, 81, 85, 88, 99, 99, 106, 108, 109, 115, 162, 166, 169, 172, 176, 179, 181, 187, 188, 192, 197, 201, 263, 266, 272, 273, 276, 279, 286, 287, 300, 307, 311, 312], "ζ = 1/2": [76, 76, 78, 78, 91, 91, 94, 94, 104, 104, 114, 114, 164, 164, 171, 171, 177, 177, 183, 183, 195, 195, 196, 196, 269, 269, 270, 270, 279, 279, 288, 288, 304, 304, 311, 311]}, "(ζ, ζ, ζ)": {"ζ = 0": [0, 0, 0, 82, 91, 91, 94, 95, 95, 119, 119, 119, 167, 169, 169, 173, 178, 178, 180, 180, 188, 192, 192, 197, 266, 266, 277, 277, 277, 285, 285, 286, 295, 312, 312, 312], "ζ = 1/4*": [58, 59, 80, 84, 88, 89, 98, 100, 105, 107, 107, 114, 163, 165, 170, 174, 174, 176, 185, 185, 187, 194, 197, 199, 265, 267, 274, 275, 276, 279, 287, 288, 302, 307, 311, 312], "ζ = 1/2": [86, 86, 86, 86, 89, 89, 89, 89, 107, 107, 107, 107, 173, 173, 173, 173, 179, 179, 179, 179, 188, 188, 188, 188, 275, 275, 275, 275, 289, 289, 289, 289, 312, 312, 312, 312]}}, "density_of_states": {"bin_width_cm-1": 20, "percent_of_modes": [0, 1, 2, 7, 11, 13, 0, 0, 17, 15, 2, 0, 0, 15, 8, 11]}, "mean_frequency_cm-1": 186, "mean_frequency_by_element_cm-1": {"Bi": 112, "Rh": 173, "S": 273}, "debye_temperature_of_the_mean_frequency_K": 357, "widest_gap_cm-1": 58, "branch_groups": [{"branches": 12, "range_cm-1": [0, 119], "kinetic_energy_percent": {"Bi": 79, "Rh": 17}}, {"branches": 12, "range_cm-1": [161, 202], "kinetic_energy_percent": {"Rh": 75, "Bi": 19}}, {"branches": 12, "range_cm-1": [260, 313], "kinetic_energy_percent": {"S": 90}}], "zero_point_energy_meV_per_atom": 34.6, "vibrational_free_energy_meV_per_atom": {"50 K": 34, "100 K": 31, "200 K": 14, "298 K": -14, "600 K": -142, "1000 K": -370}, "vibrational_entropy_J_per_K_mol_atoms": {"50 K": 3.0, "100 K": 10.1, "200 K": 22.6, "298 K": 31.5, "600 K": 48.2, "1000 K": 60.8}, "isochoric_heat_capacity_J_per_K_mol_atoms": {"50 K": 6.3, "100 K": 14.4, "200 K": 21.1, "298 K": 23.1, "600 K": 24.5, "1000 K": 24.8}, "isochoric_specific_heat_at_298_K_J_per_g_K": 0.201, "mean_on_site_force_constant_N_per_m": {"Bi": 183, "Rh": 196, "S": 145}, "rms_displacement_along_one_axis_at_298_K_Å": {"Bi": 0.066, "Rh": 0.064, "S": 0.071}, "rms_displacement_along_one_axis_at_0_K_Å": {"Bi": 0.029, "Rh": 0.033, "S": 0.046}}, "structure": {"cell": {"a": 6.183}, "sites": [["Bi", "4a", 0.3723, 0.3723, 0.3723], ["Rh", "4a", 0.0205, 0.0205, 0.0205], ["S", "4a", 0.6185, 0.6185, 0.6185]], "relaxed_in": "r²SCAN", "starting_structure": "a calculated one from the Materials Project"}, "ground_state": {"method": "r²SCAN", "program": "dft", "energy_above_hull_meV_per_atom": 0, "magnetic_order": "none"}, "notes_on_the_results": {"notes": ["The optical frequencies at Γ are without the shift of the longitudinal modes, which takes none above the highest.", "The zone's boundary is listed only where a wave doubles the cell. The softest mode there has 70% of its kinetic energy on Bi and 24% on Rh, and moves the atoms mostly across the wavevector. Bi moves furthest."]}, "run_times": {"this_property": ["r²SCAN single point (12 atoms, 256 k-points): 20 s on 4 vCPUs (AMD EPYC).", "r²SCAN single point, 27 runs: from 21 s (12 atoms, 256 k-points) to 96 s (24 atoms, 128 k-points) on 16 vCPUs (AMD EPYC), summing to 24 min.", "r²SCAN DFPT permittivity and Born charges with their ground state (12 atoms, 5×5×5 k-mesh, further k-points of its own for the field's response): 20 s on 16 vCPUs (AMD EPYC).", "phonopy, phonon spectrum and thermal properties from given force constants (12 atoms): 2 s on 4 vCPUs (Intel Xeon).", "phonopy, phonon density of states from given force constants (12 atoms): 1 s on 4 vCPUs (Intel Xeon).", "phonopy, phonon dispersion from given force constants (12 atoms): 1 s on 4 vCPUs (Intel Xeon).", "Together these used 6.6 vCPU-hours."]}}